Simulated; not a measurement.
{"formula": "PdAs3", "space_group": "Im-3", "property": "electric field gradients and quadrupole couplings", "method": {"name": "r²SCAN", "program": "dft", "known_error": "In our tests on 74 crystals, 83 quadrupole couplings of various elements lay typically 10% from the measured ones, and within 25% four times in five, though small ones can be far off."}, "notes": ["The gradients are for atoms at rest. Vzz is the tensor's principal value of largest size. A coupling is the size of eQVzz/h, for the isotope's tabulated quadrupole moment Q (Stone, IAEA, INDC(NDS)-0833, 2021)."], "caution": "Some of these results are doubtful; see the notes after them.", "structure": {"cell": {"a": 8.695}, "sites": [["Pd", "8c", 0.25, 0.25, 0.25], ["As", "24g", 0, 0.1436, 0.3558]], "relaxed_in": "r²SCAN", "starting_structure": "a calculated one, made by putting other elements into a structure from the Materials Project or the Crystallography Open Database and relaxing it with the learned potential PET-OMat"}, "values": {"sites": {"Pd": {"Vzz_1e21_V_per_m2": null}, "As": {"Vzz_1e21_V_per_m2": 8.04, "asymmetry": 0.88, "Vzz_axis": "along ⟨110⟩", "isotope": "75As", "quadrupole_coupling_size_MHz": 60.5, "highest_NQR_line_MHz": 34.0}}}, "ground_state": {"method": "r²SCAN", "program": "dft", "energy_above_hull_meV_per_atom": 49, "magnetic_order": "none"}, "notes_on_the_results": {"notes": ["In 10²¹ V/m², Vzz comes out as +0.02 (asymmetry 0.00) at Pd. That isn't given as a value, since it's what is left of large parts that cancel, on which our codes have disagreed.", "By Löwdin's projections, As's p orbital along the axis of Vzz holds 0.99 electrons, and the two across it 1.16 each on average. These counts move charge from anions to cations, so they compare only between sites with like neighbours, and to about 0.03 electron. In our tests an imbalance of under 0.2 electron followed the gradient poorly.", "Where the asymmetry is near 1, Vzz's sign and axis say little."]}, "run_times": {"this_property": ["r²SCAN single point with electric field gradients (16 atoms, 9×9×9 k-mesh): 16 s on 16 vCPUs (Intel Xeon).", "r²SCAN single point with electric field gradients (16 atoms, 256 k-points): 25 s on 4 vCPUs (Intel Xeon).", "r²SCAN single point (16 atoms, 256 k-points): 40 s on 4 vCPUs (Intel Xeon).", "Together these used 8.6 vCPU-minutes."]}}